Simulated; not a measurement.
{"formula": "Sc(Se2O6)(SeO3)", "space_group": "Cc", "property": "plasma frequency and Fermi velocity", "method": {"name": "r²SCAN", "program": "The DFT code and BoltzTraP2 26.3.1", "known_error": "In our tests on 28 metals, its plasma frequencies missed the measured ones by 13% in the median and were mostly too high, most of all in the magnets Fe and FeSn, at 1.7 and 2.6 times the measured."}, "caution": "Some of these results are doubtful; see the notes after them.", "values": {"plasma_frequency_eV": null, "rms_fermi_velocity_1e5_m_per_s": null, "resistivity_times_mean_free_path_1e-16_ohm_m2": null}, "structure": {"cell": {"a": 12.219, "b": 8.946, "c": 7.444, "beta": 107.37}, "sites": [["Sc", "4a", 0, 0.2425, 0], ["Se", "4a", 0.1101, 0.4037, 0.6681], ["Se", "4a", 0.2645, 0.0546, 0.2175], ["Se", "4a", 0.381, 0.3879, 0.8461], ["O", "4a", 0.0195, 0.4569, 0.1297], ["O", "4a", 0.09, 0.2837, 0.5011], ["O", "4a", 0.1175, 0.3233, 0.8692], ["O", "4a", 0.141, 0.1424, 0.1819], ["O", "4a", 0.2423, 0.4907, 0.7144], ["O", "4a", 0.2776, 0.0546, 0.9055], ["O", "4a", 0.3652, 0.1847, 0.2717], ["O", "4a", 0.3912, 0.2951, 0.6596], ["O", "4a", 0.4624, 0.4634, 0.3558]], "relaxed_in": "r²SCAN", "starting_structure": "a calculated one from the Alexandria database"}, "ground_state": {"method": "r²SCAN", "program": "dft", "energy_above_hull_meV_per_atom": 86, "magnetic_order": "none"}, "notes_on_the_results": {"notes": ["The sums over the Fermi surface are at 300 K, without spin–orbit coupling. The plasma frequency is Drude's, unscreened. All electrons are taken to have one mean free path λ, which isn't calculated. Correlations that make electrons heavier are left out. The figures below failed a check, so they are only a guide, and aren't given as values.", "The plasma frequency is 1.86 eV along c, 0.28 normal to the bc plane and 0.08 along b, with a root mean square of 1.09. The root-mean-square velocity is 4.40 × 10⁵ m/s. On their own k-mesh, these sums have 0.035 states per eV and atom at the Fermi level.", "The resistivity times λ is 72.7 × 10⁻¹⁶ Ω m² along c, 1600 normal to the bc plane and 17000 along b, with a harmonic mean of 208. A product of over 999 isn't given as a value, since it is only rough, and the k-mesh's noise can make it far too low.", "These figures aren't settled: between the two densest k-meshes that were used, the lowest, the middle and the highest plasma frequency differ by 0.14, 0.12 and 0.17 eV, and their root mean square by 9%.", "These figures fail our check of the slopes at some points, where the interpolated ones are about 16% too shallow.", "The remaining notes are on the crystal's structure and ground state.", "The ground state's bands, in r²SCAN, touch or overlap only slightly, and that functional can close a real gap."]}, "run_times": {"this_property": ["r²SCAN single point with band energies, 24 runs (26 atoms, 64 k-points): from 23 s (bands at 67 k-points) to 2.7 min (bands at 972 k-points) on 16 vCPUs (AMD EPYC), summing to 44 min.", "BoltzTraP2, band interpolation and Boltzmann transport, 4 runs (26 atoms, 2 bands): from 2 s (67 irreducible k-points) to 6 s (1,146 irreducible k-points) on 4 vCPUs (AMD EPYC), summing to 13 s.", "BoltzTraP2, band interpolation and Boltzmann transport, 2 runs (26 atoms, 2 bands): 35 s (3,693 irreducible k-points) and 4.0 min (9,728 irreducible k-points) on 32 vCPUs (AMD EPYC).", "Together these used 14 vCPU-hours."]}}